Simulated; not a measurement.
{"step": "cyclo[CCCHCHCH]* → CHCHCHCC*", "face": "Mo(111)", "about": "Part of a network of reactions for the thermal atomic layer deposition of Mo on itself. The slab was cut from the crystal at rev-vdW-DF2's lattice (a = 3.149 Å), and is 9.7 Å thick, with its lowest 50% of atoms held. In rev-vdW-DF2 its surface energy is 8% above that of the lowest face that was tried, (110). In rev-vdW-DF2's tests of this slab with Cl, CO and an adatom, a finer k-mesh than the energies' moved an energy of adsorption by up to 0.03 eV (1.5%), a wider cell (where the site was the same) by 0.010 eV (0.6%), and more held layers by 0.06 eV (3.7%), where the percentages are of those energies' mean size.", "method": "Plane-wave PAW DFT in our DFT code. rev-vdW-DF2 made the structures and vibrations, from starts that learned potentials proposed, and r²SCAN+rVV10, optB88-vdW and RPBE are single points on those structures. optB88-vdW is close kin to rev-vdW-DF2, so their agreement shows little, and RPBE has no dispersion, so it binds large fragments too weakly. A star marks what is adsorbed. Each fragment is alone in its cell on a clean face, where a film that grows is crowded and rough. Energies are electronic, with no zero-point energy unless they say so. The slab is Mo84, with its lowest 42 atoms held, in a cell of 1.20 nm² by 27.5 Å, with a dipole correction. Its k-mesh is 2×2 shifted for structures and 3×3 shifted for energies, which are extrapolated from a Gaussian smearing of 0.2 eV. Each energy had a search for lower electronic states. rev-vdW-DF2's also tested for a magnet, and the other methods have spin only where it found one. Wavenumbers are with the slab held still, so by the reduced mass the stretch of a bond to one of its atoms is too low, by up to about half where that atom is much the lighter. Reactants and products are each at their lowest found, and apart, from runs that aren't among those timed here. Atoms count as bonded within 1.22 times the sum of their covalent radii plus 0.1 Å, and hollows of different stacking aren't told apart.", "search": "The learned potential PET-MAD began 18 scans and 40 guesses with the bonds half made, and refined the lowest, which it also tried at 24 other places. Another learned potential climbed from 32 copies of the lowest tops. DFT tried 2 of the lowest paths, and a lower one may exist. Moves between sites and conformers are taken to be faster than the step. One calculator jumped between all these structures, which is the likely cause of any warning on its trajectory's energy.", "known_errors": ["Against 15 barriers of small molecules on Ru, Rh, Ir and NiAl, derived from measurements (three are those of functionals that match molecular beams, one of them RPBE), the mean absolute error was 0.41 eV (46% of the mean size) in rev-vdW-DF2, 0.50 (55%) in r²SCAN+rVV10, 0.35 (39%) in optB88-vdW and 0.16 (18%) in RPBE. On average rev-vdW-DF2 put the 7 from the gas 0.56 eV (77%) too low, the 5 splittings on the surface 0.29 eV (31%) too low and the 3 recombinations 0.28 eV (22%) too high. In rev-vdW-DF2, 29 differences between them of over 0.2 eV (0.87 on average) were 58% off, and 86% had the right sign. So rev-vdW-DF2 missed our pass mark (0.2 eV and 25%, with differences under 50% off and 85% right in sign). RPBE met it. Trends between faces are barely tested. No measured case had a halogen, a precursor or a large ligand, or was on Mo or a silicide.", "A random 162 steps were searched again on PET-MAD alone, about three times as hard and from another seed. In rev-vdW-DF2 its top was over 0.1 eV lower (about 14% of a typical barrier) in 24, and that much higher in 11. Only 10 of the lower ones were converged saddles that lead to the products, and those were at most 0.5 eV lower.", "As a test of the program alone, VASP made r²SCAN+rVV10 single points on the same structures for 1099 steps of smaller fragments without spin. Its barriers differed from our DFT code's by a mean 0.004 eV (0.6% of their mean size), and by at most 0.03."], "outcome": "The top is a saddle that was converged on DFT's forces, with a negative curvature along its mode. DFT relaxations from its two sides gave the structures before and after it. Those could stop at 0.05 eV/Å, so either may be a shelf and no true minimum.", "top_above_the_reactants_eV": {"rev-vdW-DF2": 0.9, "r²SCAN+rVV10": 0.9, "optB88-vdW": 0.94, "RPBE": 0.99, "range": "0.09 eV, 10% of their mean size (0.04 eV without RPBE)"}, "reaction_energy_eV": {"rev-vdW-DF2": -0.28, "r²SCAN+rVV10": -0.32, "optB88-vdW": -0.26, "RPBE": -0.19, "range": "0.13 eV, 50% of their mean size (0.06 eV without RPBE)", "signs": "agree"}, "rates": {"about": "By transition-state theory, at kT/h over the highest in free energy of the top and the two sides, with no tunnelling, diffusion or count of equivalent paths. Where two fragments meet, a constant is per site, and is to be multiplied by both coverages. The adsorbate's atoms vibrate harmonically on a rigid slab, with imaginary modes and those under 50 cm⁻¹ raised to that, which understates the entropy of what is loosely bound.", "°C": [200, 300, 400], "forward": {"rev-vdW-DF2_zero_point_change_to_the_top_eV": -0.09, "rev-vdW-DF2_prefactor_over_the_top_at_300_°C_per_s": "1.2e+13", "log10_rate_constant_per_s": {"rev-vdW-DF2": [4.4, 6.0, 7.1], "r²SCAN+rVV10": [4.4, 5.9, 7.1], "optB88-vdW": [3.9, 5.6, 6.8], "RPBE": [3.4, 5.2, 6.4], "range": [1.0, 0.8, 0.7], "range_without_RPBE": [0.5, 0.4, 0.3]}}, "backward": {"rev-vdW-DF2_zero_point_change_to_the_top_eV": -0.04, "rev-vdW-DF2_prefactor_over_the_top_at_300_°C_per_s": "1.1e+13", "log10_rate_constant_per_s": {"rev-vdW-DF2": [0.9, 3.1, 4.6], "r²SCAN+rVV10": [0.5, 2.8, 4.3], "optB88-vdW": [0.7, 2.9, 4.5], "RPBE": [1.0, 3.1, 4.6], "range": [0.5, 0.3, 0.3], "range_without_RPBE": [0.4, 0.3, 0.3]}}}, "in_rev-vdW-DF2": {"apart": {"cyclo[CCCHCHCH]*": "C to 4 Mo (×2); C to 1 Mo (×2)", "CHCHCHCC*": "C to 4 Mo (×2); C to 1 Mo (×2); C to 3 Mo"}, "along_the_path": {"before": {"eV_against_the_top_on_the_structures_mesh": -0.89, "parting_C1–C7_Å": 1.47, "bonded": "C to 4 Mo (×2); C to 1 Mo (×2)"}, "top": {"eV_against_the_top_on_the_structures_mesh": 0.0, "parting_C1–C7_Å": 1.89, "bonded": "C to 4 Mo (×2); C to 1 Mo (×2); C to 2 Mo"}, "after": {"eV_against_the_top_on_the_structures_mesh": -1.15, "parting_C1–C7_Å": 2.9, "bonded": "C to 4 Mo (×2); C to 1 Mo; C to 2 Mo"}}, "at_the_top": {"bonds_to_the_slab_Å": {"C1–Mo(s)": [2.22, 2.23, 2.27, 2.43], "C2–Mo(s)": [2.2, 2.34, 2.47, 2.61], "C3–Mo(s)": [2.23], "C5–Mo(s)": [2.61], "C7–Mo(s)": [2.1, 2.49]}, "own_bonds_Å": {"C1–C2": 1.46, "C2–C3": 1.46, "C3–H4": 1.09, "C3–C5": 1.42, "C5–H6": 1.09, "C1–C7": 1.89, "C5–C7": 1.43, "C7–H8": 1.12}, "bader_charge_e": -1.8, "bader_charges_e": {"C1": -0.71, "C2": -0.53, "C3": -0.19, "H4": 0.06, "C5": -0.11, "H6": 0.05, "C7": -0.41, "H8": 0.03}, "work_function_eV": {"clean": 4.27, "with_it": 3.96}, "d_band_centre_of_the_bonded_atoms_when_clean_eV": -0.17, "largest_move_of_a_slab_atom_Å": 0.17, "wavenumbers_cm-1": "381i 153 208 235 260 324 372 470 524 628 653 676 786 820 928 993 1052 1117 1190 1294 1351 2751 3063 3080", "structure_Å": "C1 0.00 0.00 0.59; C2 1.22 0.77 0.83; C3 2.14 0.18 1.79; H4 2.84 0.75 2.41; C5 1.80 -1.18 2.03; H6 2.28 -1.79 2.79; C7 0.56 -1.59 1.45; H8 -0.06 -2.23 2.14; Mo(s) 0.83 -0.04 -1.48; Mo(s) -1.82 0.49 -0.68; Mo(s) -0.07 2.37 0.05; Mo(s) -0.93 -1.94 0.01; Mo(s) 2.51 2.00 -0.69; Mo(s) 3.36 -0.50 0.05; Mo(s) 1.67 -2.52 -0.57"}}, "run_times": ["a search for a fragment's poses with the learned potential PET-MAD (92 atoms): 601 s on 16 vCPUs (Intel Xeon).", "a search for a step's saddles with the learned potential PET-MAD (92 atoms): 758 s on 16 vCPUs (AMD EPYC).", "rev-vdW-DF2 search for a saddle and its ends in our DFT code, with the learned potential PET-MAD choosing the steps (92 atoms): 861 s on 16 vCPUs (AMD EPYC).", "rev-vdW-DF2 relaxation of a slab in our DFT code (84 atoms): 71 s on 16 vCPUs (Intel Xeon).", "rev-vdW-DF2 single point on a slab in our DFT code, with a search for lower electronic states, 3 runs (84 to 92 atoms): 73 to 595 s each on 16 vCPUs (AMD EPYC, Intel Xeon).", "r²SCAN+rVV10 single point on a slab in our DFT code, with a search for lower electronic states, 2 runs (84 to 92 atoms): 220 to 307 s each on 16 vCPUs (AMD EPYC).", "optB88-vdW single point on a slab in our DFT code, with a search for lower electronic states, 2 runs (84 to 92 atoms): 70 to 100 s each on 16 vCPUs (AMD EPYC).", "RPBE single point on a slab in our DFT code, with a search for lower electronic states, 2 runs (84 to 92 atoms): 77 to 80 s each on 16 vCPUs (AMD EPYC).", "searches for saddles and their ends with a learned potential, and not DFT (92 atoms): 25 s on one shared H100.", "rev-vdW-DF2 force constants of an adsorbate by finite differences in our DFT code, 2 runs (92 atoms): 666 to 689 s each on 16 vCPUs (AMD EPYC)."]}